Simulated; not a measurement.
{"formula": "Cu3AsSe2S2", "space_group": "Fmm2", "property": "electric field gradients and quadrupole couplings", "method": {"name": "r²SCAN", "program": "dft", "known_error": "In our tests on 74 crystals, 83 quadrupole couplings of various elements lay typically 10% from the measured ones, and within 25% four times in five, though small ones can be far off."}, "notes": ["The gradients are for atoms at rest. Vzz is the tensor's principal value of largest size. A coupling is the size of eQVzz/h, for the isotope's tabulated quadrupole moment Q (Stone, IAEA, INDC(NDS)-0833, 2021). A site's number counts its element's sites in the structure's order.", "The remaining notes are on the crystal's structure and ground state.", "r²SCAN puts Cu's and Ag's filled d levels too high, so such a compound's gap is typically 0.6 to 1.1 eV too narrow, and can close."], "caution": "Some of these results are doubtful; see the notes after them.", "structure": {"cell": {"a": 7.592, "b": 7.703, "c": 10.787}, "sites": [["Cu", "4a", 0, 0, 0], ["Cu", "8b", 0.25, 0.25, 0.2241], ["As", "4a", 0, 0, 0.4894], ["Se", "8c", 0, 0.245, 0.8598], ["S", "8d", 0.2529, 0, 0.1151]], "relaxed_in": "r²SCAN", "starting_structure": "a calculated one from the Open Quantum Materials Database"}, "values": {"sites": {"Cu1": {"Vzz_1e21_V_per_m2": 3.2, "asymmetry": 0.29, "Vzz_axis": "along c", "isotope": "63Cu", "quadrupole_coupling_size_MHz": 17.0, "highest_NQR_line_MHz": 8.62}, "Cu2": {"Vzz_1e21_V_per_m2": 2.36, "asymmetry": 0.47, "Vzz_axis": "at 85° to its shortest bond (to S)", "isotope": "63Cu", "quadrupole_coupling_size_MHz": 12.5, "highest_NQR_line_MHz": 6.49}, "As": {"Vzz_1e21_V_per_m2": -2.64, "asymmetry": 0.41, "isotope": "75As", "quadrupole_coupling_size_MHz": 19.9, "highest_NQR_line_MHz": 10.2}, "Se": {"Vzz_1e21_V_per_m2": 43.0, "asymmetry": 0.15}, "S": {"Vzz_1e21_V_per_m2": 17.3, "asymmetry": 0.0, "isotope": "33S", "quadrupole_coupling_size_MHz": 29.1, "highest_NQR_line_MHz": 14.5}}}, "ground_state": {"method": "r²SCAN", "program": "dft", "energy_above_hull_meV_per_atom": 28, "magnetic_order": "none"}, "notes_on_the_results": {"notes": ["By Löwdin's projections, Cu1's d orbitals hold 9.75 electrons, and dxy + dx²−y² − (dxz + dyz)/2 − dz² is +0.04, with z along the axis of Vzz; Cu2's d orbitals hold 9.75 electrons, and dxy + dx²−y² − (dxz + dyz)/2 − dz² is 0.00, with z along the axis of Vzz. These counts move charge from anions to cations, so they compare only between sites with like neighbours, and to about 0.03 electron. A positive imbalance makes Vzz more positive, but uneven p orbitals, which aren't counted, often outweigh it.", "At As, Se and S, a coarser mesh of k-points may change the gradient by up to a quarter, or by 0.04 × 10²¹ V/m² where it is small."]}, "run_times": {"this_property": ["r²SCAN single point with electric field gradients, 2 runs (8 atoms): 16 s (1,152 k-points) and 31 s (15×15×15 k-mesh) on 16 vCPUs (AMD EPYC).", "r²SCAN single point (8 atoms, 600 k-points): 40 s on 4 vCPUs (AMD EPYC).", "Together these used 15 vCPU-minutes."]}}